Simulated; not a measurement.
{"formula": "Sc3CSe2", "space_group": "Immm", "property": "optical response and colour of a metal", "method": {"name": "r²SCAN", "program": "dft", "known_error": "In our tests on 21 metals, its reflectance near 633 nm missed the measured one by 4 percentage points in the median, but by 19 to 28 in copper, TiN and AuAl₂, and in an earlier test by 38 in VN."}, "notes": ["The spectrum is that of independent particles, without local fields or spin–orbit coupling. The free electrons' damping isn't calculated, but taken as 0.1 eV. The transitions between bands are smeared by 0.1 eV, and their lifetimes, which would smooth peaks and dips, are left out.", "A reflectance is a flat surface's at normal incidence, and the colour is that of its mirror reflection in daylight. They and ε are means over polarisations. The film is free-standing and has that mean ε, and the sunlight is AM1.5G. The sphere is far smaller than the wavelength, and a value for a range is a mean over photon energy.", "The lowest plasmon is taken as the first energy at which ε₁ rises through zero with an ε₂ under 2, or under 5 if that zero is sharp. The strongest peak of energy loss can lie far higher."], "caution": "The crystal's structure or ground state is in some doubt; see the notes after the results.", "structure": {"cell": {"a": 3.554, "b": 5.204, "c": 11.532}, "sites": [["Sc", "2a", 0, 0, 0], ["Sc", "4i", 0, 0, 0.3709], ["C", "2d", 0.5, 0, 0.5], ["Se", "4j", 0.5, 0, 0.1749]], "relaxed_in": "r²SCAN", "starting_structure": "a calculated one from the Alexandria database"}, "values": {"unscreened_plasma_energy_of_free_electrons_eV": 3.57, "least_unscreened_plasma_energy_over_polarisations_eV": 2.5, "polarisation_of_plasmon_and_onset": "along b", "lowest_plasmon_eV": 1.31, "interband_onset_eV": 0.34, "width_of_clear_window_above_plasmon_eV": 0.35, "reflectance_percent": {"450 nm": 35, "550 nm": 34, "633 nm": 31, "650 nm": 30}, "permittivity_at_633_nm": {"ε1": 11, "ε2": 4.5}, "interband_ε2": {"0.5 eV": 9.1, "0.75 eV": 1.1, "1 eV": 0.22, "1.25 eV": 0.22, "1.5 eV": 0.39, "2 eV": 4.8, "3 eV": 8.9, "5 eV": 7.2}, "colour_CIELAB": {"L*": 64, "a*": -1, "b*": -1, "C*": 2}, "sunlight_absorbed_by_an_opaque_piece_percent": 63, "daylight_through_a_10_nm_film_percent": 47, "width_of_hyperbolic_range_eV": 0.38, "absorption_of_a_small_sphere_in_water_um2_per_um3": {"400 to 700 nm": 9.2, "700 to 1350 nm": 10}, "mean_interband_ε2_from_800_to_2500_nm": 1.6}, "ground_state": {"method": "r²SCAN", "program": "dft", "energy_above_hull_meV_per_atom": 46, "magnetic_order": "none"}, "notes_on_the_results": {"notes": ["The free electrons' plasma energy is 3.57 eV (3.8 along a, 4.2 along b and 2.5 along c). The plasmon is given for light polarised along b, where the crystal conducts best. With the transitions between bands, the lowest plasmon lies at 1.31 eV, where that polarisation's ε₁ rises through zero and ε₂, with the free electrons' part, is 1.0. By axis, the lowest plasmons are: 1.21 eV along a, 1.31 eV along b and 0.83 eV along c.", "Up to 8 eV, the mean ε₂ of the transitions between bands has local peaks of 9.5 at 0.5 eV, 9.4 at 2.8 eV, 9.4 at 4.3 eV and 9.9 at 5.6 eV. For light polarised along b, the ε₂ of the transitions between bands first reaches 1 at 0.34 eV. It stays under 1 from the plasmon up to 1.66 eV, which is a clear window of 0.35 eV.", "At 633 nm, depending on the polarisation, it reflects 29% along a, 29% along b and 35% along c, a contrast of 6 points.", "Between 0.5 and 5 eV, a small sphere of it in water absorbs with its most prominent peak at 1.16 eV, where its cross-section for each volume is 38 μm² per μm³ and ε is −3.5 + 1.3i for the polarisation that absorbs most. The sphere's plasmon needs ε₁ near −3.5 and a small ε₂.", "From 0.87 eV to 1.25 eV the crystal is hyperbolic: ε₁ is negative for one polarisation and positive for another, and in both larger in size than ε₂. The loss matters least at 0.98 eV, where ε is −6.3 + 1.8i along a, −9.4 + 2.1i along b and 3.9 + 0.86i along c. Its lower end is set by the positive ε₁, and just beyond it ε is 1.0 + 1.2i along c. Its upper end is set by the negative ε₁, and just beyond it ε is −1.1 + 1.1i along b.", "The remaining notes are on the crystal's structure and ground state.", "Another structure of this formula, one built by analogy with a form of Sc₃PSe₂, in space group C2/m, lies 46 meV per atom below the crystal."]}, "run_times": {"this_property": ["r²SCAN single point with independent-particle optics (6 atoms, 560 k-points, 140-point k-mesh for the optics, 83 bands, k·p interpolation between the k-points): 1.8 min on 4 vCPUs (Intel Xeon)."]}}